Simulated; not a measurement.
{"formula": "RbBH4", "space_group": "F-43m", "property": "relaxed structure and ground state", "method": {"name": "PBE+D3", "program": "dft", "in_general": "The crystal is relaxed with density functional theory in a plane-wave PAW code, using PBE+D3, with spin. That is PBE, a GGA functional, with the D3(BJ) correction for dispersion forces. DFT starts from a learned potential's guess (PET-MAD or PET-OMat) where that lies near the starting structure, and from the starting structure too where the guess goes far. A few collinear magnetic orders are tried wherever a moment survives, and the relaxation keeps the starting symmetry unless such an order lowers it. All this is at 0 K, for perfectly ordered crystals, without zero-point energy, spin–orbit coupling or a Hubbard U.", "caveats": ["At room temperature it is cubic, with its BH₄ ions oriented at random. This is an ordered cubic model, in which they all have the same orientation."]}, "structure": {"cell": {"a": 6.885}, "sites": [["Rb", "4a", 0, 0, 0], ["B", "4b", 0.5, 0.5, 0.5], ["H", "16e", 0.3969, 0.3969, 0.3969]], "relaxed_in": "PBE+D3", "starting_structure": "a calculated one from the Materials Project", "before_relaxation": {"space_group": "F-43m", "cell": {"a": 6.906}, "sites": [["Rb", "4a", 0, 0, 0], ["B", "4b", 0.5, 0.5, 0.5], ["H", "16e", 0.3976, 0.3976, 0.3976]]}}, "values": {"volume_Å3_per_atom": 13.6, "density_g_per_cm3": 2.04, "formation_energy_eV_per_atom": -0.422, "band_gap_eV": 6.05, "least_direct_gap_eV": 6.15, "magnetic_order": "none"}, "notes_on_the_results": {"notes": ["Relaxed RbBH₄: space group F-43m, 6 atoms in the primitive cell, 13.60 Å³ per atom, 2.04 g/cm³", "Neighbours: Rb has 12 H at 2.91 Å. B has 4 H at 1.23 Å. H has 1 B at 1.23 Å and 3 Rb at 2.91 Å.", "Formation energy: −0.422 eV per atom, from bcc Rb (space group Im-3m), α-rhombohedral B (space group R-3m) and H₂ molecules.", "Magnetism: no moments survive from a start with parallel spins.", "Band gap (PBE+D3): 6.05 eV, indirect, from Γ to X. The least direct gap is 6.15 eV, at X."]}, "run_times": {"this_calculation": ["The learned potential PET-MAD, first guess at the structure, which DFT may not use (6 atoms): 17 s on 4 vCPUs (Intel Xeon).", "PBE+D3 single point, 2 runs (6 atoms): 4 s (5×5×5 k-mesh, spin-polarised) and 5 s (8×8×8 k-mesh) on 4 vCPUs (Intel Xeon).", "PBE+D3 relaxation (6 atoms, 5×5×5 k-mesh, 6 steps): 5 s on 4 vCPUs (Intel Xeon).", "PBE+D3 single point with band energies, 3 runs (6 atoms, 5×5×5 k-mesh): from 3 s (bands at 12 k-points) to 8 s (bands at 6 k-points) on 4 vCPUs (Intel Xeon), summing to 16 s.", "s-dftd3, D3 dispersion energies at several volumes (6 atoms): 1 s on 4 vCPUs (AMD EPYC).", "Together these used 3.2 vCPU-minutes."]}}